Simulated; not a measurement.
{"formula": "Ba3LaAg4", "space_group": "P4/mmm", "property": "plasma frequency and Fermi velocity", "method": {"name": "r²SCAN", "program": "The DFT code and BoltzTraP2 26.3.1", "known_error": "In our tests on 28 metals, its plasma frequencies missed the measured ones by 13% in the median and were mostly too high, most of all in the magnets Fe and FeSn, at 1.7 and 2.6 times the measured."}, "notes": ["BoltzTraP2 interpolated the bands from 1309 irreducible k-points. The sums over the Fermi surface are at 300 K, without spin–orbit coupling. The plasma frequency is Drude's, unscreened. All electrons are taken to have one mean free path λ, which isn't calculated. Correlations that make electrons heavier are left out."], "structure": {"cell": {"a": 4.008, "c": 16.073}, "sites": [["Ba", "1a", 0, 0, 0], ["Ba", "2g", 0, 0, 0.2568], ["La", "1b", 0, 0, 0.5], ["Ag", "2h", 0.5, 0.5, 0.1265], ["Ag", "2h", 0.5, 0.5, 0.4013]], "relaxed_in": "r²SCAN", "starting_structure": "a calculated one from the Alexandria database"}, "values": {"plasma_frequency_eV": 3.7, "rms_fermi_velocity_1e5_m_per_s": 4.15, "resistivity_times_mean_free_path_1e-16_ohm_m2": 15.9, "lowest_plasma_frequency_eV": 3.59, "highest_plasma_frequency_eV": 3.75, "resistivity_times_mean_free_path_along_best_axis_1e-16_ohm_m2": 14.8, "resistivity_times_mean_free_path_along_worst_axis_1e-16_ohm_m2": 19.0}, "ground_state": {"method": "r²SCAN", "program": "dft", "energy_above_hull_meV_per_atom": 35, "magnetic_order": "none"}, "notes_on_the_results": {"notes": ["The plasma frequency is 3.75 eV in the ab plane and 3.59 along c, with a root mean square of 3.70. On their own k-mesh, these sums have 0.98 states per eV and atom at the Fermi level.", "The resistivity times λ is 14.8 × 10⁻¹⁶ Ω m² in the ab plane and 19.0 along c, with a harmonic mean of 15.9."]}, "run_times": {"this_property": ["r²SCAN single point with band energies, 2 runs (8 atoms, 196 k-points): 17 s (bands at 40 k-points) and 25 s (bands at 90 k-points) on 4 vCPUs (AMD EPYC).", "r²SCAN single point with band energies, 8 runs (8 atoms, 196 k-points): from 10 s (bands at 207 k-points) to 24 s (bands at 320 k-points) on 16 vCPUs (AMD EPYC), summing to 2.5 min.", "BoltzTraP2, band interpolation and Boltzmann transport, 5 runs (8 atoms, 7 bands): from 5 s (40 irreducible k-points) to 20 s (1,309 irreducible k-points) on 4 vCPUs (AMD EPYC), summing to 42 s.", "Together these used 45 vCPU-minutes."]}}